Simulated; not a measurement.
{"material": "amorphous SiO₂/largely crystalline HfO₂ with an oxide layer of 75% Yb and 25% Be", "family": "dipole layers between amorphous silica and largely crystalline hafnia", "design": {"dopant": "Be", "codopant": "Yb", "share": 75}, "added_cations_1e14_per_cm2": {"Be": 1.81, "Yb": 5.44}, "method": "Learned potentials made this structure. NEP89 quenched the two films, and PET-MAD relaxed them, and then, with every mass set to 25 u, melted the middle of the stack at 5000 K, held it at 3200 K for 4.5 ps, cooled it to 1400 K in 9 ps and then to 100 K, and relaxed it. r²SCAN in VASP at 420 eV (PAW, Γ point, dipole correction) then relaxed it for up to 12 steps, towards 0.12 eV/Å. Atoms tagged 0 stayed where the potentials put them, and those tagged 2 moved as one body. A threshold shift is the vacuum step of a blank, which is the same stack with a layer of HfO₂, less this stack's. The learned potential is poor for open 4f shells, so it melted Lu in place of Yb, and only the DFT relaxation tells the two apart. There Yb is trivalent, with its 4f electrons held in the core, so their levels are left out of the gap. Our DFT code has no PAW file of Eu, Gd or Yb with 4f in the core, so VASP calculated these cells. The undoped ones are our DFT code's.", "check_against_measurements": "This method missed its check: for six elements, differences between mean shifts were 0.32 V off, where 0.25 was allowed and predicting no change gives 0.44. That supports a large change's direction, and not its size. The other quantities are unchecked. No measured shift was compared for Be. No measured shift was compared for Yb.", "limits": "There is no silicon channel, gate metal or fixed charge, and the layer was put at the interface by hand. The potentials have no explicit long-range electrostatics. PET-MAD's energies favour large dipoles more than r²SCAN's do, so it probably exaggerates differences between layers. The slab's free faces can set its gap. The melt's height is fixed by an assumed volume for each oxide, which the added thickness mostly repeats.", "note": "This is one small glass. Its step scatters from glass to glass by 0.6 to 1.2 V, depending on the layer, so only the mean of many is a prediction. A state's shares are of its weight inside VASP's PAW spheres, and another division would give other shares.", "zero_of_the_shifts": "The blank only adds HfO₂ to HfO₂, which should shift nothing, yet its vacuum step lies 0.26 ± 0.05 V from that of the stack with no layer, for an unknown cause. So the zero of these shifts is unsure by about that much, and those from the blank were mostly more negative than the measured ones.", "threshold_shift_of_all_cells_V": {"mean": -0.31, "standard_error": 0.082, "cells": 125, "mean_from_the_stack_with_no_layer": -0.051}, "left_out_of_the_mean_because": "the gap was under 0.2 eV", "r2SCAN": {"vacuum_step_hafnia_less_silica_eV": 0.707, "slab_gap_eV": 0.005, "highest_filled_state_shares": {"Si": 0.06, "O": 0.88, "Hf": 0.03, "Be": 0.0, "Yb": 0.03}, "lowest_empty_state_shares": {"Si": 0.38, "O": 0.6, "Hf": 0.0, "Be": 0.0, "Yb": 0.01}, "threshold_shift_V": -2.333, "largest_force_left_eV_per_angstrom": 6.188, "dopants": {"Be": {"effective_coordination_number": 3.42, "oxygen_bond_angstrom": 1.577, "share_of_its_oxygens_on_Si": 0.29, "share_of_its_oxygens_on_Hf": 0.86}, "Yb": {"effective_coordination_number": 5.69, "oxygen_bond_angstrom": 2.256, "share_of_its_oxygens_on_Si": 0.28, "share_of_its_oxygens_on_Hf": 0.88}}, "Si_O_Si_bridges": 40, "oxygens_on_one_Si": 14, "O_O_bonds": 0}, "structure_from_the_learned_potentials": {"cell_angstrom": [10.5, 10.5, 29.0], "elements": "Si Si O O Si O O Si O Si Si Si O O O O Si Si O O O O Si O O O O O Si O Si O O O O O Si O Si O Si O O O O O O O O O Si O Si Si Si Si O Si O O O O O Si Si O O O O O O Si O O O O O O Hf O O O O O Hf O O Hf O Hf O O Hf O O O Hf Hf O Hf Hf O O Hf O O O O Hf Hf O Hf Hf Hf O O O O Hf O O O O O O O Hf O Hf Hf O O Hf O O O O Hf Hf Hf O Hf O O O O Be O Be Yb Yb O O Yb O O Yb O Yb O O O Yb", "tags": "1001111011100101110100101010010110101001110001111110100011100001001110101122122121122222211111211212222112122221212111122211111121222121212111221111111111111111111", "positions_angstrom": [[5.506, 0.34, 17.029], [10.06, 7.42, 6.44], [2.42, 7.739, 7.578], [3.362, 8.012, 9.873], [2.204, 1.702, 12.023], [0.553, 3.363, 9.652], [6.529, 4.343, 10.797], [6.4, 3.985, 6.986], [2.849, 6.838, 12.32], [0.252, 10.01, 11.831], [8.97, 2.877, 13.621], [7.18, 6.887, 6.133], [9.618, 8.591, 7.492], [3.298, 1.426, 13.134], [2.889, 2.609, 8.502], [0.878, 9.745, 10.335], [0.357, 3.744, 11.224], [7.695, 3.982, 9.761], [6.654, 5.325, 6.044], [0.373, 5.372, 11.524], [2.307, 5.9, 5.782], [6.117, 7.909, 5.403], [5.129, 4.965, 11.298], [0.992, 3.598, 6.976], [4.095, 4.257, 10.192], [8.722, 7.001, 5.574], [9.237, 7.557, 10.644], [6.251, 1.048, 8.55], [8.091, 9.01, 7.856], [4.971, 4.772, 12.928], [3.432, 8.661, 8.428], [2.544, 1.183, 10.531], [0.538, 8.867, 12.892], [0.709, 1.144, 8.424], [7.961, 2.385, 9.908], [4.889, 4.062, 7.556], [9.365, 6.062, 11.266], [2.571, 5.163, 8.257], [4.986, 8.916, 6.028], [9.157, 10.085, 11.588], [1.721, 0.285, 9.435], [0.826, 0.91, 12.405], [0.806, 8.001, 5.536], [0.138, 6.085, 7.2], [6.625, 2.439, 6.405], [8.261, 5.836, 15.087], [7.038, 8.642, 11.791], [8.588, 6.051, 12.648], [8.689, 1.426, 14.35], [8.897, 4.982, 10.143], [3.882, 7.592, 11.353], [2.778, 10.134, 8.421], [8.322, 8.889, 10.894], [1.266, 2.675, 8.311], [3.678, 4.028, 8.622], [6.469, 0.862, 6.925], [5.114, 6.557, 11.019], [5.829, 9.19, 12.75], [6.14, 3.882, 15.928], [7.447, 4.266, 8.185], [7.717, 10.283, 6.869], [4.834, 8.659, 7.634], [3.55, 8.438, 5.341], [6.836, 1.169, 10.088], [1.484, 5.181, 7.031], [7.299, 7.582, 7.619], [9.654, 3.05, 12.105], [7.92, 9.453, 9.401], [7.449, 3.502, 13.642], [5.354, 0.035, 6.0], [4.458, 9.032, 11.875], [2.321, 7.546, 5.963], [2.57, 6.122, 18.055], [7.828, 0.75, 20.069], [3.694, 4.313, 23.608], [6.139, 7.807, 23.655], [4.833, 0.521, 18.509], [6.459, 6.055, 21.843], [7.576, 0.807, 22.123], [5.576, 6.549, 15.944], [3.738, 6.052, 21.647], [4.965, 8.069, 19.327], [2.889, 4.324, 20.009], [8.993, 9.555, 21.646], [7.576, 4.306, 22.129], [8.947, 7.808, 23.604], [3.693, 0.808, 23.598], [2.327, 7.804, 22.125], [6.134, 0.803, 23.648], [3.869, 6.318, 19.563], [8.447, 3.33, 17.463], [0.814, 1.277, 15.608], [4.368, 8.101, 15.368], [8.148, 9.125, 17.647], [8.94, 0.809, 23.6], [5.62, 7.992, 13.859], [1.267, 8.248, 14.602], [10.241, 6.055, 23.232], [7.721, 7.69, 19.951], [2.327, 4.306, 22.129], [4.992, 9.553, 23.227], [6.458, 2.557, 21.841], [1.213, 9.556, 21.845], [6.603, 4.202, 17.992], [6.062, 0.086, 13.47], [6.138, 4.302, 23.659], [9.876, 0.597, 18.441], [8.986, 2.56, 21.647], [4.99, 6.054, 23.235], [2.324, 0.807, 22.128], [3.737, 2.563, 21.649], [9.383, 4.81, 16.483], [7.579, 7.805, 22.129], [3.795, 2.388, 19.445], [1.208, 6.055, 21.838], [2.708, 2.824, 17.919], [0.19, 8.859, 16.119], [2.469, 7.851, 20.03], [1.521, 4.409, 18.334], [8.945, 4.313, 23.605], [3.74, 9.553, 21.643], [1.207, 2.556, 21.838], [5.446, 5.69, 18.584], [10.201, 7.951, 19.486], [6.986, 0.877, 16.607], [2.221, 3.281, 14.77], [6.371, 5.255, 14.548], [10.482, 5.983, 17.726], [10.24, 9.555, 23.234], [9.172, 6.073, 19.496], [0.889, 7.803, 23.655], [0.883, 0.807, 23.656], [4.989, 2.556, 23.234], [7.796, 4.37, 19.942], [0.888, 4.303, 23.655], [2.706, 9.211, 17.698], [3.696, 7.806, 23.597], [3.591, 9.552, 19.367], [10.238, 2.556, 23.232], [8.861, 9.579, 19.418], [5.618, 2.913, 19.001], [2.742, 1.276, 15.055], [6.463, 9.554, 21.835], [8.986, 6.057, 21.646], [2.762, 6.876, 15.086], [10.46, 4.264, 19.61], [0.78, 2.927, 15.428], [0.322, 6.356, 14.318], [9.317, 6.129, 13.973], [1.155, 7.849, 17.982], [2.132, 5.265, 13.636], [4.574, 1.174, 15.934], [0.546, 3.705, 16.764], [9.042, 2.487, 19.429], [9.962, 3.687, 14.635], [1.774, 3.311, 11.975], [6.572, 7.618, 17.934], [2.672, 0.78, 20.055], [6.522, 1.744, 14.679], [2.878, 9.559, 14.819], [7.981, 5.898, 17.801], [5.421, 9.22, 16.725], [9.444, 0.225, 16.388]]}, "structure_after_r2SCAN": {"cell_angstrom": [10.5, 10.5, 29.0], "elements": "Si Si O O Si O O Si O Si Si Si O O O O Si Si O O O O Si O O O O O Si O Si O O O O O Si O Si O Si O O O O O O O O O Si O Si Si Si Si O Si O O O O O Si Si O O O O O O Si O O O O O O Hf O O O O O Hf O O Hf O Hf O O Hf O O O Hf Hf O Hf Hf O O Hf O O O O Hf Hf O Hf Hf Hf O O O O Hf O O O O O O O Hf O Hf Hf O O Hf O O O O Hf Hf Hf O Hf O O O O Be O Be Yb Yb O O Yb O O Yb O Yb O O O Yb", "tags": "1001111011100101110100101010010110101001110001111110100011100001001110101122122121122222211111211212222112122221212111122211111121222121212111221111111111111111111", "positions_angstrom": [[6.079, 0.197, 16.83], [10.06, 7.42, 6.44], [2.42, 7.739, 7.578], [3.185, 8.04, 9.896], [2.323, 1.754, 12.005], [0.632, 3.417, 9.614], [6.579, 4.605, 10.743], [6.4, 3.985, 6.986], [2.786, 7.165, 12.549], [0.322, 10.088, 11.855], [9.349, 2.854, 13.454], [7.18, 6.887, 6.133], [9.618, 8.591, 7.492], [3.504, 1.463, 13.022], [2.889, 2.609, 8.502], [0.874, 9.804, 10.347], [0.619, 3.878, 11.154], [7.74, 4.14, 9.769], [6.654, 5.325, 6.044], [0.581, 5.521, 11.248], [2.307, 5.9, 5.782], [6.117, 7.909, 5.403], [5.116, 5.044, 11.295], [0.992, 3.598, 6.976], [4.14, 4.269, 10.185], [8.722, 7.001, 5.574], [9.284, 7.663, 10.404], [6.251, 1.048, 8.55], [8.091, 9.01, 7.856], [5.002, 4.776, 12.928], [3.432, 8.661, 8.428], [2.567, 1.214, 10.5], [0.58, 8.922, 12.875], [0.709, 1.144, 8.424], [7.903, 2.495, 10.024], [4.889, 4.062, 7.556], [9.574, 6.2, 11.104], [2.571, 5.163, 8.257], [4.986, 8.916, 6.028], [9.206, 10.152, 11.61], [1.736, 0.301, 9.428], [0.934, 0.986, 12.413], [0.806, 8.001, 5.536], [0.138, 6.085, 7.2], [6.625, 2.439, 6.405], [8.652, 5.654, 14.948], [6.928, 8.787, 11.404], [8.93, 6.298, 12.553], [9.099, 1.393, 14.125], [8.983, 5.086, 10.059], [3.778, 7.751, 11.386], [2.778, 10.134, 8.421], [8.444, 8.953, 10.847], [1.266, 2.675, 8.311], [3.678, 4.028, 8.622], [6.469, 0.862, 6.925], [4.926, 6.637, 11.072], [5.86, 9.378, 12.538], [6.585, 3.799, 15.855], [7.447, 4.266, 8.185], [7.717, 10.283, 6.869], [4.834, 8.659, 7.634], [3.55, 8.438, 5.341], [7.167, 1.049, 9.805], [1.484, 5.181, 7.031], [7.299, 7.582, 7.619], [9.887, 3.155, 11.922], [8.046, 9.81, 9.366], [7.831, 3.515, 13.487], [5.354, 0.035, 6.0], [4.411, 9.213, 11.793], [2.321, 7.546, 5.963], [3.268, 5.869, 17.78], [8.548, 0.576, 19.799], [4.369, 4.115, 23.337], [6.814, 7.609, 23.384], [5.362, 0.328, 18.291], [7.134, 5.857, 21.572], [8.251, 0.609, 21.852], [6.002, 6.576, 15.664], [4.413, 5.854, 21.376], [5.541, 7.906, 19.026], [3.514, 4.115, 19.716], [9.668, 9.357, 21.376], [8.252, 4.108, 21.858], [9.622, 7.609, 23.333], [4.368, 0.61, 23.328], [3.003, 7.606, 21.854], [6.809, 0.605, 23.377], [4.514, 6.085, 19.312], [9.063, 3.166, 17.216], [1.22, 1.199, 15.408], [4.689, 8.133, 15.4], [8.762, 9.002, 17.396], [9.616, 0.611, 23.329], [5.864, 8.351, 13.785], [1.658, 8.151, 14.36], [10.916, 5.857, 22.961], [8.375, 7.524, 19.689], [3.003, 4.108, 21.858], [5.668, 9.355, 22.956], [7.133, 2.359, 21.57], [1.888, 9.358, 21.574], [7.232, 3.978, 17.919], [6.25, 0.383, 12.978], [6.813, 4.104, 23.388], [10.489, 0.407, 18.162], [9.662, 2.362, 21.376], [5.665, 5.856, 22.964], [2.999, 0.609, 21.857], [4.412, 2.365, 21.378], [9.918, 4.716, 16.276], [8.254, 7.607, 21.858], [4.356, 2.195, 19.188], [1.884, 5.856, 21.567], [3.353, 2.637, 17.56], [0.804, 8.747, 16.008], [3.11, 7.647, 19.74], [2.189, 4.233, 18.017], [9.62, 4.115, 23.334], [4.416, 9.355, 21.372], [1.882, 2.358, 21.567], [6.144, 5.528, 18.4], [10.826, 7.792, 19.201], [7.514, 0.878, 16.44], [2.686, 3.187, 14.696], [6.713, 5.145, 14.485], [11.132, 5.803, 17.495], [10.915, 9.356, 22.963], [9.809, 5.892, 19.28], [1.564, 7.605, 23.384], [1.559, 0.609, 23.386], [5.665, 2.358, 22.963], [8.486, 4.153, 19.701], [1.563, 4.105, 23.384], [3.38, 9.006, 17.447], [4.372, 7.608, 23.326], [4.207, 9.346, 19.231], [10.914, 2.358, 22.961], [9.523, 9.397, 19.172], [6.192, 2.684, 18.792], [3.139, 1.11, 15.009], [7.139, 9.356, 21.564], [9.662, 5.859, 21.376], [3.083, 6.881, 15.192], [11.127, 4.107, 19.359], [1.206, 2.801, 15.218], [0.706, 6.238, 14.219], [9.697, 6.09, 13.869], [1.801, 7.575, 17.691], [2.738, 5.214, 13.822], [5.084, 0.955, 15.714], [1.056, 3.551, 16.549], [9.809, 2.292, 19.179], [10.441, 3.59, 14.418], [1.988, 3.407, 11.96], [7.157, 7.438, 17.684], [3.285, 0.592, 19.802], [6.975, 1.769, 14.603], [3.222, 9.527, 14.671], [8.637, 5.719, 17.613], [6.128, 9.098, 16.494], [9.887, 0.052, 16.142]]}, "run_times": ["melt and quench of 2 cells with the learned potential PET-MAD, 64 runs (163 atoms): 3,358 to 9,322 s each on 4 vCPUs (AMD EPYC).", "r²SCAN relaxation in VASP, 128 runs (163 atoms): 1,114 to 22,033 s each on 16 vCPUs (AMD EPYC, Intel Xeon).", "HSE06 single point in VASP, 4 runs (163 atoms): 1,211 to 2,397 s each on 16 vCPUs (AMD EPYC, Intel Xeon)."]}